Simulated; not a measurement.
{"formula": "EuZn(OH)4·H2O", "space_group": "P-1", "property": "band gap", "method": {"name": "HSE06, without phonons or spin–orbit coupling", "program": "our DFT code", "known_error": "In our tests on three rock-salt chalcogenides of divalent europium, HSE06's gap was 1 to 1.5 eV narrower than the measured one, and we have no test on its other compounds."}, "notes": ["With divalent europium this gap depends on the code: VASP's is usually about 0.3 eV narrower than our DFT code's.", "HSE06 with spin–orbit coupling isn't set up here for magnets.", "Coordinates of k are in the reciprocal axes of the conventional cell.", "The remaining notes are on the crystal's structure and ground state.", "r²SCAN can make the volume of a compound of divalent Eu 5% too small.", "r²SCAN can choose the wrong magnetic order in a metal."], "caution": "The crystal's structure or ground state is in some doubt; see the notes after the results.", "structure": {"cell": {"a": 6.195, "b": 6.305, "c": 7.637, "alpha": 90.66, "beta": 113.16, "gamma": 108.13}, "sites": [["Eu", "2i", 0.1846, 0.4076, 0.2472], ["Zn", "2i", 0.1355, 0.2402, 0.727], ["O", "2i", 0.171, 0.9644, 0.8341], ["O", "2i", 0.2106, 0.4854, 0.933], ["O", "2i", 0.2156, 0.7822, 0.3949], ["O", "2i", 0.3493, 0.3286, 0.5917], ["O", "2i", 0.3861, 0.1051, 0.2092], ["H", "2i", 0.2987, 0.0423, 0.0678], ["H", "2i", 0.3072, 0.9379, 0.8153], ["H", "2i", 0.297, 0.8085, 0.534], ["H", "2i", 0.3252, 0.9825, 0.2773], ["H", "2i", 0.364, 0.6025, 0.9496], ["H", "2i", 0.3951, 0.1989, 0.5746]], "relaxed_in": "r²SCAN", "starting_structure": "a guess, made by putting other elements into another crystal's structure, and relaxing or resizing it with learned potentials"}, "values": {"band_gap_eV": 1.17, "gap_type": "direct", "valence_top_at": "Γ", "conduction_bottom_at": "Γ", "least_direct_gap_eV": 1.17, "band_gap_with_spin_orbit_eV": null}, "ground_state": {"method": "r²SCAN", "program": "our DFT code", "energy_above_hull_meV_per_atom": 0, "band_gap_eV": 0.0, "magnetic_order": "ferromagnetic", "kind_of_order_is_decided_in_this_method": false}, "notes_on_the_results": {"notes": ["Both edges belong to the majority spin.", "The valence bands are as high at the zone-boundary point k = (0.5, 0, −0.5), to within 0.01 eV.", "The structure was relaxed as a metal's, since r²SCAN leaves it no gap.", "The remaining notes are on the crystal's structure and ground state.", "The magnetic order is undecided, since the lowest states are too close to rank with confidence.", "r²SCAN puts europium's filled 4f states too high, which often closes a gap, and then makes its magnetic order unreliable. In that functional the crystal's electrons nearly fill whole bands, so the real one may well be a semiconductor."]}, "run_times": {"this_property": ["Our DFT code, HSE06 single point with band energies (26 atoms, 80 k-points, bands at 7 k-points, spin-polarised): 63 s on 32 vCPUs (Intel Xeon)."]}}